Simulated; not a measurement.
{"formula": "Y6Ir5Au", "space_group": "Immm", "property": "optical response and colour of a metal", "method": {"name": "r²SCAN", "program": "dft", "known_error": "In our tests on 21 metals, its reflectance near 633 nm missed the measured one by 4 percentage points in the median, but by 19 to 28 in copper, TiN and AuAl₂, and in an earlier test by 38 in VN."}, "notes": ["The spectrum is that of independent particles, without local fields or spin–orbit coupling. The free electrons' damping isn't calculated, but taken as 0.1 eV. The transitions between bands are smeared by 0.1 eV, and their lifetimes, which would smooth peaks and dips, are left out.", "A reflectance is a flat surface's at normal incidence, and the colour is that of its mirror reflection in daylight. They and ε are means over polarisations. The film is free-standing and has that mean ε, and the sunlight is AM1.5G. The sphere is far smaller than the wavelength, and a value for a range is a mean over photon energy. The dip is the lowest clear local minimum from 390 to 750 nm, and its place is only rough.", "The lowest plasmon is taken as the first energy at which ε₁ rises through zero with an ε₂ under 2, or under 5 if that zero is sharp. The strongest peak of energy loss can lie far higher. Over 8 eV ε₁ often grazes zero, so the plasmon can be many eV wide, and another zero could have counted. Its energy hasn't been tested against measurement."], "values": {"unscreened_plasma_energy_of_free_electrons_eV": 4.87, "least_unscreened_plasma_energy_over_polarisations_eV": 3.72, "polarisation_of_plasmon_and_onset": "along c", "lowest_plasmon_eV": 11.25, "interband_onset_eV": null, "reflectance_percent": {"450 nm": 35, "550 nm": 47, "633 nm": 63, "650 nm": 64}, "permittivity_at_633_nm": {"ε1": -7.7, "ε2": 9.9}, "dip_in_reflectance": {"wavelength_nm": 420, "reflectance_percent": 34}, "interband_ε2": {"0.5 eV": 83, "0.75 eV": 57, "1 eV": 38, "1.25 eV": 24, "1.5 eV": 16, "2 eV": 9.1, "3 eV": 8.5, "5 eV": 11}, "plasmonic_quality_−ε1/ε2_at_633_nm": 0.78, "colour_CIELAB": {"L*": 75, "a*": 9, "b*": 16, "C*": 18}, "sunlight_absorbed_by_an_opaque_piece_percent": 37, "daylight_through_a_10_nm_film_percent": 46, "width_of_hyperbolic_range_eV": 0.0, "absorption_of_a_small_sphere_in_water_um2_per_um3": {"400 to 700 nm": 25, "700 to 1350 nm": 4.7}, "mean_interband_ε2_from_800_to_2500_nm": 40}, "structure": {"cell": {"a": 4.915, "b": 6.753, "c": 14.75}, "sites": [["Y", "4g", 0, 0.2442, 0], ["Y", "8l", 0, 0.2525, 0.3305], ["Ir", "2b", 0, 0.5, 0.5], ["Ir", "4i", 0, 0, 0.166], ["Ir", "4j", 0.5, 0, 0.3336], ["Au", "2c", 0.5, 0.5, 0]], "relaxed_in": "r²SCAN", "starting_structure": "a guess, made by putting other elements into another crystal's structure, and relaxing or resizing it with learned potentials"}, "ground_state": {"method": "r²SCAN", "program": "dft", "energy_above_hull_meV_per_atom": 11, "magnetic_order": "none"}, "notes_on_the_results": {"notes": ["The free electrons' plasma energy is 4.87 eV (5.3 along a, 3.7 along b and 5.4 along c). The plasmon is given for light polarised along c, where the crystal conducts best. That polarisation's ε₁ first rises through zero at 2.48 eV, but with an ε₂ of 7.3 that is too damped to count as a plasmon. The lowest zero that is sharp, or has little loss, is the plasmon at 11.25 eV.", "Up to 8 eV, the mean ε₂ of the transitions between bands has a local peak of 13 at 4.6 eV. For light polarised along c, the ε₂ of the transitions between bands is already over 1 at 0.3 eV, the lowest energy that is looked at, so no onset is given. A clear window, in which it stays under 1 just above the plasmon, is looked for only where the plasmon lies under 5 eV.", "Between 0.5 and 5 eV, a small sphere of it in water absorbs with its most prominent peak at 2.27 eV, where its cross-section for each volume is 32 μm² per μm³ and ε is −2.5 + 7.0i for the polarisation that absorbs most. By 5 eV that cross-section has risen further, to 49. The sphere's plasmon needs ε₁ near −3.5 and a small ε₂.", "From 4.52 eV to 4.76 eV, ε₁ is negative for one polarisation and positive for another, and that is the widest of several such stretches. But to count as hyperbolic it has to be larger in size than ε₂ in both, and no such range is 0.05 eV wide. Within that stretch it comes nearest at 4.66 eV, where ε is 1.0 + 13i along a, −1.0 + 13i along b and 0.39 + 13i along c."]}, "run_times": {"this_property": ["r²SCAN single point with independent-particle optics (12 atoms, 243 k-points, 213 bands, k·p interpolation between the k-points): 5.7 min on 4 vCPUs (Intel Xeon)."]}}